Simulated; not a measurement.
{"formula": "CuNb13O33", "space_group": "C2/m", "property": "point defect", "of": {"defect": "interstitial Nb"}, "method": {"name": "r²SCAN supercell at one k-point, searched from several starting structures in PBEsol, relaxed in VASP, given its energies by single points in our DFT code, corrected for its size, and set against HSE06's band edges", "program": "VASP 6.6.1 for the supercells' structures, with our DFT code for their energies, our DFT code for the band edges and the permittivity, and pydefect 0.10.1 for the correction", "known_error": "This sort of defect wasn't checked systematically, but donors' levels deeper than 0.1 eV were 0.4 eV from measured ones on average, and anion vacancies' 0.6 eV; formation energies were 0.5 eV off for Schottky and Frenkel pairs, nearly all in halides, and a like calculation of neutral oxygen vacancies was 0.8 eV off. All those tests but the oxygen vacancies' had VASP's energies for the supercells, and not our DFT code's. The cells weren't relaxed again in our DFT code, which would usually change the energies only slightly."}, "notes": ["Each charge's spin was chosen at a k-point that splits degenerate levels, and in PBEsol unless another came close there, so a higher one may be the true one. Only its likeliest places were calculated, so a lower one may have been missed. Only the nearest neighbours are listed, so longer bonds may be left out.", "The remaining notes are on the crystal's structure and ground state.", "r²SCAN binds monovalent Cu in oxides too weakly against divalent Cu and the metal, by about 0.1 eV for each Cu atom in our test against measurement. So it makes Cu₂O unstable against CuO and Cu, though the real one is stable.", "r²SCAN puts Cu's and Ag's filled d levels too high, so such a compound's gap is typically 0.8 to 1.5 eV too narrow, and can close."], "caution": "Some of these results are doubtful; see the notes after them.", "structure": {"cell": {"a": 22.619, "b": 3.811, "c": 15.502, "beta": 91.55}, "sites": [["Cu", "2a", 0, 0, 0], ["Nb", "2c", 0, 0, 0.5], ["Nb", "4i", 0.0694, 0, 0.7285], ["Nb", "4i", 0.088, 0, 0.1805], ["Nb", "4i", 0.1389, 0, 0.9665], ["Nb", "4i", 0.156, 0, 0.4082], ["Nb", "4i", 0.2242, 0, 0.6384], ["Nb", "4i", 0.2927, 0, 0.8726], ["O", "2d", 0, 0.5, 0.5], ["O", "4i", 0.0125, 0, 0.2116], ["O", "4i", 0.0345, 0, 0.6198], ["O", "4i", 0.0731, 0, 0.0486], ["O", "4i", 0.0825, 0, 0.4531], ["O", "4i", 0.102, 0, 0.8649], ["O", "4i", 0.129, 0, 0.2896], ["O", "4i", 0.1526, 0, 0.6931], ["O", "4i", 0.1821, 0, 0.113], ["O", "4i", 0.1959, 0, 0.5267], ["O", "4i", 0.2235, 0, 0.9307], ["O", "4i", 0.2512, 0, 0.3624], ["O", "4i", 0.2664, 0, 0.7637], ["O", "4i", 0.3201, 0, 0.5989], ["O", "4i", 0.3456, 0, 0.0028], ["O", "4i", 0.3884, 0, 0.8336], ["O", "4i", 0.4294, 0, 0.2536]], "relaxed_in": "r²SCAN", "starting_structure": "a measured one from the Crystallography Open Database"}, "values": {"host_band_gap_eV": 1.97, "stable_charges": [5, 4], "further_charges_may_be_stable": true, "transition_levels": [{"charges": "+5/+4", "above_valence_band_eV": null, "below_conduction_band_eV": null}], "formation_energy_with_fermi_level_at_valence_band_top_eV": {"+5": -3.67, "+4": null}, "formation_energy_with_fermi_level_in_mid_gap_eV": 1.26, "growth_for_these_energies": {"favours_the_defect": "most", "chemical_potentials_from_elements_at_0_K_eV": {"Nb": -6.26}, "in_equilibrium_with": ["elemental Cu", "solid CuO from the Materials Project", "solid Nb₂O₅ from the Materials Project"]}}, "ground_state": {"method": "r²SCAN", "program": "our DFT code", "energy_above_hull_meV_per_atom": 3, "magnetic_order": "none"}, "notes_on_the_results": {"notes": ["By its imaginary polar vibration the perfect crystal would distort at 0 K, and these numbers are for the undistorted form.", "Charges from +5 to +1 were calculated, in a supercell of 141 atoms whose images lie 11.4 Å apart. There, at one mean-value k-point, away from Γ, VASP relaxed nine defect structures with PBEsol, and then, with r²SCAN, the best at each charge that the defect held. A relaxation stops, often at its first step in the second functional, once it is predicted to gain under 4 meV more in the first or 8 meV in the second, and that gain is counted. One that runs out of steps may have up to 50 meV left. The size correction (after Kumagai and Oba) uses a static permittivity taken as 42 to over 200 by axis. In our DFT code's perturbation theory with r²SCAN a polar vibration is imaginary, at 131i cm⁻¹, so the crystal has no static permittivity of its own, and that vibration is taken as real and very soft.", "Aligned by the mean electrostatic potential, HSE06's valence-band top lies 0.67 eV below r²SCAN's, and its conduction-band bottom 0.26 eV above r²SCAN's, whose gap is 1.04 eV with the supercell's settings. Unless it is said below, a deep level stays put while those edges move, so its depth changes by that edge's shift.", "The formation energies and levels are from single points in our DFT code with r²SCAN, at the same k-point, on the structures that VASP relaxed: the perfect cell's and the defect's at a charge of +5. The elements' energies are our DFT code's too, as the chemical potentials are. The structures, the spins, the orbitals that decide which states count and the band masses are VASP's. So are r²SCAN's own gap and band edges above.", "The level (+5/+4) isn't settled: at a charge of +4, not every starting structure settled in the search for a distortion that traps its electron. It isn't known whether the defect can turn negative.", "At a charge of +5, it has 7 O at 1.94 to 2.36 Å, and 3 O atoms have moved 0.6 to 0.8 Å towards it.", "These energies put the crystal 3 meV per atom above its competing phases of other formulas, which is within the functional's error, so it is taken as level with them, which narrows the chemical potentials' range or fixes them. From its element at 0 K, whatever else that would form, it costs 6.26 eV less.", "Where Nb has a partly filled d or f shell, its levels are less sure, since r²SCAN misplaces such a shell. At a charge of +5 the correction for the cell's size is 0.6 eV. It takes the charge as a point, and hasn't been tested here at so high a charge, so what rests on that state is less sure than usual.", "These further numbers aren't settled. At a charge of +4 the search for a trapped electron found one that is bound by 0.58 eV, but its level reached the gap's other edge, where this method can't follow it. The distortion that traps the electron costs 0.73 eV, so that its light would peak at 0.67 eV. With a calculated band mass of 0.83 free-electron masses, a hydrogen-like model would bind the electron at a charge of +4 by roughly 0.037 eV.", "Whether a charge more negative than +4 is stable isn't known, since that turns on an energy that this method can't give.", "These numbers aren't settled, and are only for information. With the Fermi level at the valence-band top, the formation energy came out at −1.74 eV or less at a charge of +4, 0.21 eV or less at +3, 2.17 eV or less at +2, 4.14 eV or less at +1 and 6.11 eV or less at 0. A bound isn't a run's energy, but that of the next charge with a weakly bound carrier added.", "O₂ is taken as no richer than at 1000 K and 1 bar, and all else is at 0 K. With the Fermi level less than 0.73 eV above the valence-band top its energy is below zero, so it would form until it had pushed the Fermi level back."]}, "run_times": {"this_property": ["Our DFT code, r²SCAN single point (47 atoms, 20 k-points): 11 s on 16 vCPUs (AMD EPYC).", "Our DFT code, HSE06 single point with band energies (47 atoms, 20 k-points, bands at 3 k-points): 8.5 min on 32 vCPUs (Intel Xeon).", "Our DFT code, r²SCAN single point with band energies (47 atoms, 40 k-points, bands at 4 k-points): 11 s on 16 vCPUs (AMD EPYC).", "Our DFT code, r²SCAN DFPT Γ-point phonons, permittivity and Born charges with their ground state (47 atoms, 40 k-points, further k-points of its own for the field's response): 9.4 min on 16 vCPUs (AMD EPYC).", "pydefect, finite-size charge corrections, 20 runs: 2 to 7 s each on 4 vCPUs, summing to 85 s.", "Our DFT code, r²SCAN single point, 2 runs (1 k-point): 1.9 min (142 atoms, charged cell) and 2.0 min (141 atoms) on 4 vCPUs (Intel Xeon).", "Its runs, timed or not, include those on the perfect crystal, and any on an element, but not those behind its hull of competing phases."]}}